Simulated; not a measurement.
{"formula": "FeRhIr4", "space_group": "Pmmm", "property": "magnetic moments under pressure", "method": {"name": "r²SCAN, from cells of slightly less and more volume with the shape and atoms relaxed, at 0 K", "program": "dft", "known_error": "In our tests of r²SCAN on three strongly magnetic metals, the net moment's fall with pressure was within 12% of the measured one in two of them, but three times too small in YFe₂, and in 29 crystals whose d ln m/d ln V was 1 or more, another meta-GGA found no magnetic order in half, and typically differed by a factor of two in the rest."}, "notes": ["The values leave out spin–orbit coupling.", "The remaining notes are on the crystal's structure and ground state.", "r²SCAN puts the magnetic metals Cr, Fe and Co too low in energy beside many of their compounds, so one that has been made can seem unstable, most of all where that element is among its competing phases.", "r²SCAN can give a metal moments that are too large, or that the real one lacks, and can choose the wrong order."], "values": {"log_moment_slope_with_log_volume": 0.95, "hydrostatic_bulk_modulus_GPa": 312}, "structure": {"cell": {"a": 2.707, "b": 3.791, "c": 8.069}, "sites": [["Fe", "1a", 0, 0, 0], ["Rh", "1h", 0.5, 0.5, 0.5], ["Ir", "2q", 0, 0, 0.3287], ["Ir", "2t", 0.5, 0.5, 0.1628]], "relaxed_in": "r²SCAN", "starting_structure": "a calculated one from the Alexandria database"}, "ground_state": {"method": "r²SCAN", "program": "dft", "energy_above_hull_meV_per_atom": 47, "magnetic_order": "ferromagnetic"}, "notes_on_the_results": {"notes": ["With 2% less and more volume (steps of 0.02 in ln V), and the shape and atoms relaxed, in the same magnetic order, the pressure changes by +6.56 and −5.94 GPa, which is a bulk modulus of 312 GPa. Each 1% of volume changes a by 0.33%, b by 0.34% and c by 0.33%.", "The integral of the spin density's size, which is 0.65 μB per atom, changes by −1.98% when squeezed and by +1.81% when stretched, so d ln m/d ln V is 0.95. The net moment changes by −0.057 and +0.057 μB per formula unit."]}, "run_times": {"this_property": ["r²SCAN relaxation in a fixed cell, 8 runs (6 atoms, 1,050 k-points, spin-polarised): from 12 s (1 step) to 19 s (3 steps) on 16 vCPUs, summing to 2.2 min."]}}